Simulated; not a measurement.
{"formula": "TlAgI2", "space_group": "I4/mcm", "property": "refractive index and optical absorption", "method": {"name": "r²SCAN+rVV10 by independent particles, moved to HSE06's gap, without excitons, local fields, phonons or spin–orbit coupling", "program": "dft", "known_error": "In our tests on 54 crystals with direct gaps over 1.2 eV, it missed the refractive index measured below the gap by 3% on average, while Abbe numbers were about a quarter too high, and absorption near the edge was often only half the measured."}, "notes": ["If p, d or f levels of Tl and I form a band edge, spin–orbit coupling mixes them, which can brighten a weak or forbidden transition, though not one that parity forbids, and can shrink the spread between polarisations.", "The onsets share the error of HSE06's gap. In our tests on ten halides of Tl or Pb, HSE06 without spin–orbit coupling missed the measured gap by 0.3 eV on average, either way.", "In our tests on five halides of Tl or Pb, HSE06's gap with the coupling was 0.4 to 1.0 eV narrower than the measured one.", "Coordinates of k are in the reciprocal axes of the conventional cell.", "The remaining notes are on the crystal's structure and ground state.", "r²SCAN+rVV10 puts Cu's and Ag's filled d levels too high, so such a compound's gap is typically 1 to 2 eV too narrow, and can close.", "With spin–orbit coupling a gap in r²SCAN+rVV10 is usually too narrow, so it needn't be nearer the real one than the gap without."], "caution": "Some of these results are doubtful; see the notes after them.", "values": {"refractive_index_at_long_wavelengths": 2.49, "electronic_permittivity": 6.22, "refractive_index_at_589_nm": 2.7, "refractive_index_at_589_nm_by_polarisation": {"across c": 2.68, "along c": 2.73}, "birefringence_at_long_wavelengths": 0.058, "birefringence_at_589_nm": 0.058, "abbe_number": null, "onset_of_direct_absorption_at_1_per_μm_eV": 2.75, "onset_above_band_gap_eV": 0.73, "onset_of_direct_absorption_at_10_per_μm_eV": 3.45, "direct_absorption_at_589_nm_per_μm": 0.018, "efficiency_of_an_ideal_solar_cell_0.5_μm_thick_by_direct_absorption_percent": 8.4}, "structure": {"cell": {"a": 8.285, "c": 7.673}, "sites": [["Tl", "4a", 0, 0, 0.25], ["Ag", "4b", 0, 0.5, 0.25], ["I", "8h", 0.1821, 0.6821, 0]], "relaxed_in": "r²SCAN+rVV10", "starting_structure": "a measured one from the Crystallography Open Database"}, "ground_state": {"method": "r²SCAN+rVV10", "program": "dft", "energy_above_hull_meV_per_atom": 0, "magnetic_order": "none"}, "notes_on_the_results": {"notes": ["Every transition is moved up by 0.26 eV, which makes the least direct gap 2.02 eV, as in HSE06. That is also its band gap.", "The transition across r²SCAN+rVV10's least direct gap, at the zone-boundary point k = (1, 0, 0), is forbidden or nearly so: its Kane energy 2|p|²/m is under 0.01 eV. The first transition at that point whose mean Kane energy is 1 eV or more lies 0.43 eV higher.", "Direct absorption that is under 1 per μm, but can still matter in a thick piece, begins at the least direct gap of 2.02 eV.", "Some polarisation reaches 1 per μm at 2.51 eV, but from 2.54 to 2.74 eV none does, and only at 2.76 eV do they all. By axis, it is first reached at 2.51 eV across c and 2.75 eV along c. In between, the strongest absorption falls back to 0.77 per μm, at 2.67 eV.", "Up to 9 eV, the mean ε₂, smoothed, has peaks of 12 at 4.4 eV and 7.7 at 6.8 eV.", "Light of 589 nm lies above the direct gap, so the index there is the real part of a complex one, which we haven't tested and which can change fast with the wavelength. The mean index rises by 0.1856 from 656 to 486 nm, for an Abbe number of 9.1, which doesn't count, since the crystal absorbs at or near those wavelengths.", "Sunlight (AM1.5G) offers 14.1 mA/cm² above the band gap of 2.02 eV, of which a film 500 nm thick on a mirror, with no reflection at its front, absorbs 5.4. With only the radiative loss of a perfect absorber with that gap, a film's efficiency would be 8.4%.", "Spin–orbit coupling, which is left out, narrows the least direct gap by 0.31 eV, and may move the onsets by as much. The absorption at 589 nm could then be much stronger. A solar cell's efficiency could be far from this one.", "A weaker band lies below the main absorption, and the onset at 1 per μm may be either's.", "The remaining notes are on the crystal's structure and ground state.", "Learned potentials relaxed some other structures of this formula and put them higher, and DFT didn't calculate them, so one may still be lower."]}, "run_times": {"this_property": ["HSE06 single point (8 atoms, 32 k-points): 11 s on 16 vCPUs (AMD EPYC).", "r²SCAN+rVV10 single point with independent-particle optics, 2 runs (8 atoms, 4×4×4 k-mesh): 17 s (1 k-point for the optics, 17 empty bands) and 71 s (46 empty bands) on 4 vCPUs (AMD EPYC).", "Together these used 8.8 vCPU-minutes."]}}